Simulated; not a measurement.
{"formula": "Ba3Al4O9", "space_group": "P-1", "property": "point defect", "of": {"defect": "Al vacancy", "site": ["Al", "2i", 0.414, 0.1848, 0.8057]}, "method": {"name": "HSE06 supercell at one k-point, with the atoms held where r²SCAN left them after a search in PBEsol, and corrected for its size", "program": "VASP 6.6.1, with our DFT code for the band gap and the permittivities, and pydefect 0.10.1 for the correction", "known_error": "This sort of defect wasn't checked systematically, but donors' levels deeper than 0.1 eV were 0.3 eV from measured ones on average, and anion vacancies' 0.5 eV."}, "notes": ["VASP then ran HSE06 on six of the defect's structures and on the perfect cell, with the atoms held. Those are the states that were stable in r²SCAN or might become so, and the hybrid hasn't tested any other charge. The valence-band top is the perfect cell's highest level, moved by r²SCAN's step from its k-point to the true top, and the gap of 5.4 eV is HSE06's by our DFT code.", "The remaining notes are on the crystal's structure and ground state.", "The gap in r²SCAN is typically 20 to 30% too narrow, by our tests."], "caution": "Some of these results are doubtful; see the notes after them.", "values": {"stable_charges": null, "transition_levels": null}, "structure": {"cell": {"a": 6.934, "b": 8.154, "c": 9.764, "alpha": 85.05, "beta": 73.61, "gamma": 73.7}, "sites": [["Ba", "2i", 0.0485, 0.0545, 0.1945], ["Ba", "2i", 0.1764, 0.5607, 0.1523], ["Ba", "2i", 0.3032, 0.2176, 0.4627], ["Al", "2i", 0.2607, 0.7221, 0.433], ["Al", "2i", 0.3338, 0.5581, 0.7323], ["Al", "2i", 0.414, 0.1848, 0.8057], ["Al", "2i", 0.4339, 0.8225, 0.9112], ["O", "2i", 0.0386, 0.7902, 0.371], ["O", "2i", 0.2044, 0.6995, 0.6196], ["O", "2i", 0.2317, 0.382, 0.7913], ["O", "2i", 0.2809, 0.0292, 0.8796], ["O", "2i", 0.2953, 0.6813, 0.8825], ["O", "2i", 0.3101, 0.2308, 0.1939], ["O", "2i", 0.3985, 0.5183, 0.3546], ["O", "2i", 0.4162, 0.7982, 0.0947], ["O", "2i", 0.4236, 0.8656, 0.3731]], "relaxed_in": "r²SCAN", "starting_structure": "a guess, made by putting other elements into another crystal's structure, and relaxing or resizing it with learned potentials"}, "ground_state": {"method": "r²SCAN", "program": "our DFT code", "energy_above_hull_meV_per_atom": 0, "magnetic_order": "none"}, "notes_on_the_results": {"notes": ["Charges from +3 to −3 were calculated, in a supercell of 96 atoms whose images lie 12.1 Å apart. There, at one mean-value k-point, away from Γ, VASP relaxed 50 defect structures with PBEsol, and then, with r²SCAN, the best at each charge that the defect held. A relaxation stops, often at its first step in the second functional, once it is predicted to gain under 4 meV more in the first or 8 meV in the second, and that gain is counted. One that runs out of steps may have up to 50 meV left. The size correction (after Kumagai and Oba) uses a static permittivity of 8.7 to 10.1 by axis. Of three sites it is on the one that is lowest at a charge of −3, by 0.54 and 0.78 eV in PBEsol. Its other charges were started only there, and on another site its levels may differ. Of the four sites that Al has, only three were calculated.", "Its levels in HSE06 aren't settled, since not every run finished soundly.", "Counting from the valence-band top, the study from r²SCAN's energies, in the same gap, has (+2/+1) at 0.66 eV; (+1/0) at 1.10 eV; (0/−1) at 1.46 eV; (−1/−2) at 2.40 eV; (−2/−3) at 2.46 eV.", "These further numbers aren't settled. By HSE06's own states, at +2, +1, −1, −2 and −3, (+2/+1) lies 0.77 eV above the valence-band top, (+1/−1) lies 1.22 eV above the valence-band top and (−1/−3) lies 2.51 eV above the valence-band top."]}, "run_times": {"this_property": ["Our DFT code, r²SCAN single point (32 atoms, 24 k-points): 9 s on 16 vCPUs (AMD EPYC).", "Our DFT code, HSE06 single point with band energies (32 atoms, 12 k-points, bands at 1 k-point): 2.8 min on 16 vCPUs (AMD EPYC).", "Our DFT code, r²SCAN single point with band energies (32 atoms, 48 k-points, bands at 4 k-points): 15 s on 16 vCPUs (AMD EPYC).", "Our DFT code, r²SCAN DFPT Γ-point phonons, permittivity and Born charges with their ground state (32 atoms, 24 k-points, further k-points of its own for the field's response): 89 s on 16 vCPUs (AMD EPYC).", "pydefect, finite-size charge corrections, 58 runs: 2 to 4 s each on 4 vCPUs, summing to 2.6 min.", "Its runs, timed or not, include those on the perfect crystal, and the semilocal search for the defect's structures."]}}